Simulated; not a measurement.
{"material": "amorphous Zn₀.₇Ti₀.₃O₁.₃ on 4H-SiC", "family": "amorphous insulators on GaN and silicon carbide", "design": {"channel": "4H-SiC", "host": "Zn", "guest": "Ti", "share": 0.3, "nitrogen": 0}, "what": "one cell of amorphous Zn₀.₇Ti₀.₃O₁.₃", "formula": "Ti16Zn38O70", "method": "Quenched from the melt with the learned potential PET-MAD, which also gave the vibrations, and relaxed with its cell in r²SCAN (our DFT code). The gap with vibrations is from one snapshot, so its difference from the gap at rest is noisy. A gap is at Γ. It passes over one filled level for every 20 anions, and up to as many empty ones that are spread over fewer than ten atoms. The optical permittivity is from r²SCAN in VASP.", "check_against_measurements": {"summary": "Barriers for holes were compared with 18 photoemission values from three groups, mostly of simple oxides on GaN. A change of insulator within one group's values was 0.63 eV off, against 1.03 eV for predicting no change, but among the metal oxides alone it was hardly better than predicting no change. Barriers for electrons failed the same check (1.6 eV off, no better than no change), and oxynitrides, the interface's own dipole and the other properties are unchecked.", "properties": {"barrier for holes": {"bar": "missed, with an error in a change of 0.63 eV, where 0.5 was allowed and predicting no change gives 1.03", "least_change_taken_as_resolved": "0.65 eV"}}, "failed": {"barrier for electrons": "an error in a change of 1.63 eV, against a bar of 0.50 and 1.60 for predicting no change"}}, "known_limit": "Against 12 measured cases on GaN and SiC, ten of this method's conduction edges were within about 0.8 eV, as often high as low. MgO's was about 3 eV too low, and that of an oxide of Al and Ti 1.5 eV too high. So a change in the barrier for electrons between insulators was no better than predicting none.", "caveats": ["By our own rule, a cell is partly crystallised if its cations' strongest Bragg peak is over half a perfect crystal's. Glassy ones have 0.15 to 0.4 of it, and some lie between.", "The hybrid's gaps of these glasses can miss those of real films by about 2 eV either way. Silica's is 9.9 eV against a measured 8.9 (Afanas'ev and Stesmans, 2000), and MgO's barriers on GaN are 2.3 eV for holes and 0.1 for electrons, against a measured 1.2 and 2.8 (Supardan and colleagues, 2019)."], "quench_ps": 14.7, "partly_crystallised": false, "density_g_cm3": 4.864, "optical_permittivity_zz": 4.278, "gap_ev": {"r2scan": 2.934, "hse06": 4.168, "dielectric_dependent_pbe0": 4.743, "dielectric_dependent_pbe0_with_vibrations": 4.294}, "cations": {"Ti": {"anions_around": 5.062, "median_bond_angstrom": 1.896}, "Zn": {"anions_around": 4.263, "median_bond_angstrom": 1.994}}, "largest_force_left_ev_angstrom": 0.041, "structure_from_learned_potential": {"lattice_angstrom": [[11.548, 0.0, 0.0], [0.0, 11.548, 0.0], [0.0, 0.0, 11.548]], "sites_fractional": [["Zn", 0.1569, 0.665, 0.3532], ["O", 0.6827, 0.4281, 0.3132], ["O", 0.8292, 0.991, 0.0747], ["O", 0.5678, 0.7858, 0.4883], ["O", 0.4002, 0.373, 0.4215], ["O", 0.0115, 0.0757, 0.5082], ["O", 0.2922, 0.7598, 0.3423], ["Zn", 0.5719, 0.8345, 0.3257], ["O", 0.68, 0.8748, 0.6934], ["Zn", 0.7519, 0.2003, 0.8374], ["O", 0.6532, 0.5515, 0.11], ["O", 0.3477, 0.271, 0.0262], ["O", 0.7916, 0.179, 0.2458], ["O", 0.0377, 0.7713, 0.3619], ["Zn", 0.9246, 0.5905, 0.8388], ["O", 0.5502, 0.6854, 0.7003], ["Zn", 0.1835, 0.6033, 0.7771], ["Zn", 0.3155, 0.8079, 0.925], ["Zn", 0.6799, 0.5886, 0.7231], ["Zn", 0.5173, 0.8964, 0.6348], ["O", 0.7901, 0.1213, 0.6804], ["Zn", 0.5696, 0.3749, 0.4235], ["Zn", 0.0146, 0.91, 0.4655], ["Ti", 0.3274, 0.894, 0.4144], ["Zn", 0.3256, 0.2321, 0.3434], ["Zn", 0.1818, 0.9625, 0.0746], ["Ti", 0.4921, 0.2871, 0.117], ["Zn", 0.9449, 0.6624, 0.6025], ["O", 0.4357, 0.1691, 0.8474], ["Ti", 0.5139, 0.0428, 0.8948], ["Ti", 0.2079, 0.2211, 0.0882], ["Zn", 0.3365, 0.5755, 0.0005], ["Zn", 0.413, 0.622, 0.7691], ["O", 0.3784, 0.5796, 0.5824], ["Zn", 0.5852, 0.3611, 0.6709], ["Zn", 0.9347, 0.1689, 0.6164], ["Ti", 0.5134, 0.6242, 0.53], ["O", 0.6415, 0.2661, 0.5315], ["O", 0.7157, 0.6528, 0.3634], ["O", 0.4399, 0.9499, 0.3238], ["Zn", 0.9535, 0.3392, 0.9854], ["O", 0.4772, 0.419, 0.1981], ["Ti", 0.1661, 0.1006, 0.5423], ["O", 0.1923, 0.5076, 0.347], ["Zn", 0.782, 0.969, 0.7768], ["O", 0.0358, 0.6818, 0.7412], ["Ti", 0.3495, 0.4774, 0.2847], ["O", 0.4527, 0.1902, 0.2344], ["O", 0.2401, 0.1012, 0.1821], ["O", 0.3322, 0.4936, 0.8477], ["Zn", 0.0796, 0.6932, 0.041], ["Zn", 0.1825, 0.1027, 0.8234], ["O", 0.6815, 0.8125, 0.9696], ["Ti", 0.7875, 0.032, 0.305], ["Ti", 0.6674, 0.4428, 0.988], ["O", 0.68, 0.9331, 0.2475], ["O", 0.5376, 0.7237, 0.2032], ["O", 0.2038, 0.6657, 0.9418], ["O", 0.1265, 0.1073, 0.9867], ["Zn", 0.7203, 0.8438, 0.5342], ["O", 0.9877, 0.4157, 0.8352], ["O", 0.4204, 0.3307, 0.6941], ["Zn", 0.3688, 0.7498, 0.188], ["Zn", 0.5863, 0.7949, 0.8309], ["O", 0.0558, 0.5574, 0.1489], ["O", 0.2494, 0.3435, 0.2245], ["O", 0.9663, 0.3785, 0.3013], ["O", 0.228, 0.2261, 0.4816], ["Zn", 0.4053, 0.1605, 0.6755], ["Ti", 0.2545, 0.8832, 0.6899], ["Zn", 0.8058, 0.3467, 0.2332], ["O", 0.5184, 0.0279, 0.0517], ["O", 0.8718, 0.7925, 0.5077], ["O", 0.2192, 0.2906, 0.8414], ["O", 0.367, 0.8736, 0.5676], ["Zn", 0.8557, 0.832, 0.9863], ["O", 0.9223, 0.9297, 0.8525], ["O", 0.8746, 0.7076, 0.2155], ["Ti", 0.6709, 0.1195, 0.5687], ["O", 0.2889, 0.7371, 0.7415], ["Zn", 0.8445, 0.4016, 0.7127], ["O", 0.2725, 0.0612, 0.6694], ["O", 0.9238, 0.9648, 0.3182], ["Zn", 0.047, 0.8451, 0.7839], ["O", 0.0786, 0.3206, 0.0947], ["O", 0.6056, 0.5003, 0.573], ["O", 0.9455, 0.5729, 0.4543], ["Zn", 0.9617, 0.4086, 0.4609], ["O", 0.0835, 0.1818, 0.7026], ["Zn", 0.7669, 0.155, 0.0769], ["O", 0.8769, 0.1948, 0.9483], ["O", 0.1764, 0.4512, 0.6621], ["Ti", 0.6162, 0.5716, 0.2725], ["O", 0.9178, 0.675, 0.9768], ["O", 0.1159, 0.8806, 0.6203], ["Zn", 0.4049, 0.027, 0.1776], ["O", 0.9513, 0.3382, 0.6041], ["O", 0.4532, 0.6916, 0.9349], ["O", 0.8376, 0.5682, 0.6941], ["O", 0.6682, 0.0603, 0.8714], ["O", 0.7061, 0.3478, 0.787], ["O", 0.4827, 0.5739, 0.3692], ["O", 0.4581, 0.9148, 0.8158], ["O", 0.8285, 0.4206, 0.0687], ["Zn", 0.8746, 0.578, 0.1103], ["Ti", 0.0965, 0.4289, 0.224], ["O", 0.6932, 0.553, 0.8877], ["Zn", 0.9629, 0.0481, 0.9751], ["Ti", 0.1015, 0.3415, 0.7421], ["O", 0.5337, 0.0692, 0.6195], ["Ti", 0.8772, 0.6898, 0.3737], ["O", 0.326, 0.584, 0.1657], ["O", 0.2082, 0.9936, 0.4261], ["Zn", 0.6606, 0.9372, 0.082], ["O", 0.3237, 0.8763, 0.0866], ["O", 0.7279, 0.0204, 0.4597], ["Zn", 0.3203, 0.4172, 0.5695], ["Zn", 0.9787, 0.8495, 0.2154], ["Ti", 0.3795, 0.3403, 0.8652], ["O", 0.1963, 0.9242, 0.8438], ["O", 0.6454, 0.2724, 0.0681], ["Zn", 0.5842, 0.6922, 0.0416], ["O", 0.0502, 0.8601, 0.071], ["O", 0.511, 0.3964, 0.9507]]}, "structure_after_r2scan": {"lattice_angstrom": [[11.682, -0.035, -0.583], [-0.035, 11.023, -0.035], [-0.583, -0.035, 11.616]], "sites_fractional": [["Zn", 0.1513, 0.671, 0.3261], ["O", 0.7023, 0.4357, 0.306], ["O", 0.8397, 0.977, 0.0741], ["O", 0.5683, 0.7857, 0.5035], ["O", 0.4355, 0.3366, 0.4165], ["O", 0.0215, 0.0816, 0.4954], ["O", 0.2576, 0.8034, 0.3155], ["Zn", 0.5842, 0.829, 0.3353], ["O", 0.6824, 0.8801, 0.6992], ["Zn", 0.741, 0.2432, 0.828], ["O", 0.6644, 0.5658, 0.1036], ["O", 0.3419, 0.2684, 0.0263], ["O", 0.8075, 0.1762, 0.2583], ["O", 0.036, 0.7379, 0.4075], ["Zn", 0.916, 0.5682, 0.8346], ["O", 0.5628, 0.6407, 0.723], ["Zn", 0.1695, 0.6118, 0.7875], ["Zn", 0.307, 0.8149, 0.9364], ["Zn", 0.6698, 0.502, 0.735], ["Zn", 0.5196, 0.9179, 0.6177], ["O", 0.8027, 0.1384, 0.6928], ["Zn", 0.5865, 0.3074, 0.3463], ["Zn", 0.0066, 0.8989, 0.4816], ["Ti", 0.3242, 0.9267, 0.4052], ["Zn", 0.3423, 0.1994, 0.3379], ["Zn", 0.1842, 0.9572, 0.1089], ["Ti", 0.4908, 0.2889, 0.1099], ["Zn", 0.924, 0.6496, 0.616], ["O", 0.4362, 0.17, 0.8473], ["Ti", 0.5239, 0.0411, 0.8872], ["Ti", 0.2117, 0.222, 0.0933], ["Zn", 0.3314, 0.573, 0.0078], ["Zn", 0.4148, 0.6256, 0.7797], ["O", 0.3891, 0.5591, 0.5726], ["Zn", 0.5044, 0.3695, 0.5764], ["Zn", 0.9281, 0.1569, 0.6031], ["Ti", 0.5219, 0.622, 0.5357], ["O", 0.7043, 0.2715, 0.4728], ["O", 0.7087, 0.6767, 0.3574], ["O", 0.4498, 0.9487, 0.3337], ["Zn", 0.9487, 0.3474, 0.9959], ["O", 0.4923, 0.4197, 0.2028], ["Ti", 0.1637, 0.1389, 0.5486], ["O", 0.2254, 0.511, 0.3662], ["Zn", 0.7819, 0.9922, 0.7831], ["O", 0.017, 0.6872, 0.7561], ["Ti", 0.3638, 0.475, 0.3023], ["O", 0.4861, 0.1838, 0.2342], ["O", 0.2602, 0.0997, 0.1922], ["O", 0.3251, 0.4984, 0.8509], ["Zn", 0.0756, 0.6881, 0.0483], ["Zn", 0.1845, 0.1072, 0.8295], ["O", 0.682, 0.8061, 0.9651], ["Ti", 0.7823, 0.0368, 0.3392], ["Ti", 0.6666, 0.4198, 0.0159], ["O", 0.6735, 0.9468, 0.2538], ["O", 0.5292, 0.7245, 0.2014], ["O", 0.195, 0.6717, 0.9514], ["O", 0.1263, 0.1087, 0.9941], ["Zn", 0.7277, 0.8551, 0.5483], ["O", 0.9962, 0.4088, 0.8516], ["O", 0.3885, 0.3376, 0.6894], ["Zn", 0.3619, 0.7474, 0.1976], ["Zn", 0.6025, 0.7885, 0.8106], ["O", 0.0771, 0.5773, 0.1826], ["O", 0.2634, 0.3341, 0.2374], ["O", 0.0023, 0.3747, 0.3166], ["O", 0.1718, 0.2995, 0.5224], ["Zn", 0.4153, 0.1604, 0.6738], ["Ti", 0.2612, 0.8847, 0.6837], ["Zn", 0.8378, 0.3516, 0.2616], ["O", 0.5297, 0.0141, 0.0422], ["O", 0.8691, 0.7879, 0.5213], ["O", 0.2133, 0.2895, 0.8319], ["O", 0.3559, 0.8776, 0.5546], ["Zn", 0.8521, 0.8201, 0.9619], ["O", 0.9254, 0.9287, 0.8537], ["O", 0.8741, 0.7092, 0.225], ["Ti", 0.6725, 0.1674, 0.585], ["O", 0.2838, 0.7298, 0.7323], ["Zn", 0.7902, 0.4307, 0.5461], ["O", 0.271, 0.0736, 0.665], ["O", 0.905, 0.9402, 0.3371], ["Zn", 0.0519, 0.8562, 0.7825], ["O", 0.0891, 0.3327, 0.0991], ["O", 0.6238, 0.4984, 0.5517], ["O", 0.905, 0.5413, 0.465], ["Zn", 0.0251, 0.4014, 0.4815], ["O", 0.0727, 0.1721, 0.7056], ["Zn", 0.7858, 0.1567, 0.0897], ["O", 0.8671, 0.1979, 0.9569], ["O", 0.1375, 0.478, 0.6718], ["Ti", 0.6172, 0.5734, 0.2713], ["O", 0.9112, 0.6563, 0.9781], ["O", 0.1158, 0.8843, 0.6213], ["Zn", 0.4345, 0.0147, 0.1723], ["O", 0.9404, 0.338, 0.604], ["O", 0.4365, 0.6971, 0.9429], ["O", 0.8187, 0.5454, 0.6909], ["O", 0.6685, 0.0838, 0.8658], ["O", 0.6332, 0.2955, 0.6828], ["O", 0.487, 0.5777, 0.3701], ["O", 0.4695, 0.9161, 0.7875], ["O", 0.837, 0.4114, 0.0983], ["Zn", 0.8528, 0.5848, 0.1145], ["Ti", 0.1175, 0.428, 0.2366], ["O", 0.7245, 0.4184, 0.8785], ["Zn", 0.9651, 0.0533, 0.9739], ["Ti", 0.0684, 0.3458, 0.7349], ["O", 0.5283, 0.0925, 0.584], ["Ti", 0.8835, 0.6874, 0.3835], ["O", 0.3243, 0.5721, 0.1728], ["O", 0.258, 0.0799, 0.429], ["Zn", 0.6761, 0.9333, 0.0873], ["O", 0.3305, 0.8835, 0.0936], ["O", 0.7375, 0.0273, 0.4876], ["Zn", 0.2709, 0.4384, 0.5865], ["Zn", 0.9359, 0.8734, 0.1934], ["Ti", 0.3632, 0.338, 0.8539], ["O", 0.2096, 0.9299, 0.8382], ["O", 0.6475, 0.2654, 0.0832], ["Zn", 0.5728, 0.7064, 0.0443], ["O", 0.0538, 0.8582, 0.0946], ["O", 0.5092, 0.3978, 0.9664]]}, "run_times": ["r²SCAN and HSE06 on the channel's crystal in our DFT code (8 atoms): 8 s on 16 vCPUs (Intel Xeon).", "melt, quench and vibrations of the glass with PET-MAD, 6 runs (124 atoms): 2,600 to 3,142 s each on 4 vCPUs (AMD EPYC).", "r²SCAN relaxation of the glass in our DFT code, 6 runs (124 atoms): 195 to 1,601 s each on 16 vCPUs (AMD EPYC, Intel Xeon).", "levels of the glass in our DFT code, once with HSE06 and twice with dielectric-dependent PBE0, 6 runs (124 atoms): 443 to 730 s each on 16 vCPUs (AMD EPYC, Intel Xeon).", "melt and quench of the insulator on the channel with PET-MAD, 10 runs (295 atoms): 630 to 1,746 s each on 16 vCPUs (AMD EPYC, Intel Xeon).", "r²SCAN relaxation of the stack in our DFT code, 10 runs (391 atoms): 179 to 427 s each on 16 vCPUs (AMD EPYC, Intel Xeon)."]}